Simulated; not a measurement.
{"formula": "KIO3", "space_group": "R3", "property": "band gap", "method": {"name": "HSE06, without phonons or spin–orbit coupling, but for the values that name the coupling", "program": "dft"}, "notes": ["The change that spin–orbit coupling makes to the gap is from HSE06 made self-consistent with it.", "Coordinates of k are in the reciprocal axes of the conventional cell."], "structure": {"cell": {"a": 12.571, "c": 7.798}, "sites": [["K", "3a", 0, 0, 0], ["K", "9b", 0.0098, 0.5204, 0.0014], ["I", "3a", 0, 0, 0.5081], ["I", "9b", 0.157, 0.334, 0.8366], ["O", "9b", 0.0364, 0.8944, 0.6172], ["O", "9b", 0.0484, 0.7749, 0.9861], ["O", "9b", 0.0839, 0.4157, 0.5743], ["O", "9b", 0.1844, 0.0585, 0.2701]], "relaxed_in": "r²SCAN", "starting_structure": "a calculated one from the Materials Project"}, "values": {"band_gap_eV": 4.13, "gap_type": "direct", "valence_top_at": "zone-boundary point k = (0, 1, 0.5)", "conduction_bottom_at": "zone-boundary point k = (0, 1, 0.5)", "least_direct_gap_eV": 4.13, "band_gap_with_spin_orbit_eV": 3.9, "least_direct_gap_with_spin_orbit_eV": 3.9}, "measured": ["Measured on KIO3 (P1): optical gap 4.02 eV (single crystal, 298 K, optical absorption edge)."], "ground_state": {"method": "r²SCAN", "program": "dft", "energy_above_hull_meV_per_atom": 0, "band_gap_eV": 3.37, "band_gap_with_spin_orbit_eV": 3.15, "magnetic_order": "none"}, "notes_on_the_results": {"on_the_method": {"known_error": "In our tests on crystals other than halides to which it gave 4 to 6 eV, HSE06 missed 14 measured band gaps by 0.4 eV on average, nearly always too narrow, and 28 edges of absorption by as much, either way."}}, "run_times": {"this_property": ["HSE06 single point with band energies, 2 runs (20 atoms, 3×3×3 k-mesh, bands at 3 k-points): 41 to 51 s each on 16 vCPUs (AMD EPYC).", "HSE06+SOC single point with band energies (20 atoms, 3×3×3 k-mesh, bands at 3 k-points): 3.7 min on 32 vCPUs (AMD EPYC).", "Together these used 2.4 vCPU-hours."]}}